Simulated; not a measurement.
{"formula": "Rb2CoPt2Se4", "space_group": "C2/m", "property": "band gap", "method": {"name": "HSE06, without phonons or spin–orbit coupling, but for the values that name the coupling", "program": "dft", "known_error": "In our tests on 44 magnetic insulators of 3d metals, HSE06 missed the measured gap, mostly an edge of absorption, by 0.7 eV on average, and was usually too wide."}, "notes": ["Whether the gap is direct is judged in the zone of the magnetic cell, which is twice as large as the crystal's primitive cell and folds its bands.", "HSE06 can open a false gap in a magnetic chalcogenide, pnictide or intermetallic compound of V, Cr, Fe, Co or Ni that is really a metal, or make a real gap far too wide: in one of our tests three times the measured one.", "That is with the moments along c, and is only an estimate, since a magnet's band edges may be other states in the two methods.", "The remaining notes are on the crystal's structure and ground state.", "r²SCAN's large moments can open a gap in a chalcogenide or pnictide of Fe, Co or Ni that is really a metal, as FeSe is, though a real gap may also be over twice as wide.", "r²SCAN+rVV10 can choose the wrong magnetic order, or give one to a crystal that really has none."], "values": {"band_gap_eV": 1.57, "gap_type": "indirect", "least_direct_gap_eV": 1.86, "band_gap_with_spin_orbit_eV": 1.57}, "structure": {"cell": {"a": 6.663, "b": 13.599, "c": 5.996, "beta": 119.73}, "sites": [["Rb", "4g", 0, 0.3506, 0], ["Co", "2a", 0, 0, 0], ["Pt", "2c", 0, 0, 0.5], ["Pt", "2d", 0, 0.5, 0.5], ["Se", "8j", 0.1752, 0.1173, 0.3318]], "relaxed_in": "r²SCAN+rVV10", "starting_structure": "a calculated one, made by putting other elements into a structure from the Materials Project or the Crystallography Open Database and relaxing it with the learned potential PET-OMat"}, "ground_state": {"method": "r²SCAN+rVV10", "program": "dft", "energy_above_hull_meV_per_atom": 48, "band_gap_eV": 0.86, "band_gap_with_spin_orbit_eV": 0.86, "magnetic_order": "antiferromagnetic"}, "notes_on_the_results": {"notes": ["Spin–orbit coupling doesn't change the gap in r²SCAN+rVV10 on this structure, and so is taken not to change HSE06's.", "The remaining notes are on the crystal's structure and ground state.", "The crystal's relaxation began in space group Fmmm with 9 atoms in the primitive cell, and didn't keep that symmetry."]}, "run_times": {"this_property": ["HSE06 single point with band energies (18 atoms, 18 k-points, bands at 10 k-points, spin-polarised): 5.4 min on 16 vCPUs (Intel Xeon)."]}}